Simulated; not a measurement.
{"molecule": "ScCl2(NMe2)", "what": "The cross section and rate for the ionisation of dichloro(dimethylamido)scandium by electrons, with its polarisability, in the gas", "formula": "C2H6Cl2NSc", "ligands": {"NMe2": "dimethylamido"}, "about": "Each species is calculated as one molecule in vacuum, in its lowest form found. Molecules are chosen to fill series, and some have never been made.", "series": ["The ions of MCl2(NMe2), in the gas", "The ions of ScCl2X, in the gas", "The ions of ScCl₃₋ₙ(NMe2)ₙ, in the gas"], "method": {"structure": "The lowest form found of the neutral, a singlet, from starts that the learned potential OrbMol-v2 proposed. It was relaxed in ωB97X-D3(BJ), in PySCF.", "cross_section": "The binary-encounter-Bethe (BEB) model of Kim and Rudd (Phys. Rev. A 50, 3954), a formula with no fitted constant, on the binding and kinetic energies of Hartree–Fock orbitals from PySCF 2.15.1. Those are in def2-TZVP. The level with the largest share (99%) of the orbital that ωB97X-D3(BJ)'s ion lacks is moved to ωB97M-V's vertical ionisation energy, as is any that lies above that, and the others keep Hartree–Fock's energies, which are often too deep. The rates depend strongly on those levels, so they're rougher than the peak. It's the total over all the ions that a collision gives, but leaves out excitation followed by autoionisation. Orbitals of like energies are listed together. Atoms beyond Ne have that basis uncontracted, and SBKJC core potentials, after Huo and Kim (Chem. Phys. Lett. 319, 576). Ionisation from those cores is left out.", "on_G₀W₀'s_levels": "The same sum, on ωB97X-D3(BJ)'s orbitals in that basis, with their binding energies from PySCF's G₀W₀ (density-fitted, by analytic continuation), and with no level moved. Each estimates a band of the photoelectron spectrum, without spin–orbit coupling, though beyond about 20 eV a real band often breaks up into satellites. Levels that DFT puts deeper than 40 eV only keep DFT's energies, and are marked so. A level's make-up is Löwdin's, in the free atoms' orbitals.", "dipole_and_polarisability": "ωB97M-V without its VV10 term, in PySCF, with all electrons in x2c-TZVPPall and diffuse functions. The polarisability is the electronic part alone, from the dipole in small static fields."}, "checks_against_measurements": ["On 1 measured peak cross section of a transition metal's compound, BEB on Hartree–Fock's levels is off by 0.30 Å² (2.0%), but that is too few to judge. BEB on G₀W₀'s levels is off by 9.7%.", "The rates, and the cross sections away from the peak, aren't checked.", "On 23 measured first photoelectron bands of transition metals' compounds (mostly closed shells), G₀W₀ is off by a mean of 0.25 eV (2.6%) and at most 0.7 eV, which passes the limit of 5% that was set beforehand. Their deeper levels aren't checked.", "On 16 measured polarisabilities (of hydrides, halides, three metallocenes and OsO4), ωB97M-V is off by a mean of 0.31 Å³ (3.6%), which passes the limit of 6% that was set beforehand, as do its trends. It had no case like this one, so this counts as unchecked."], "vertical_ionisation_energy_eV": {"ωB97M-V": 8.86, "PBE0-D3(BJ)": 8.74, "r²SCAN-D4": 8.67, "B2GP-PLYP-D3(BJ)": 8.91, "CCSD(T)": 8.99}, "Hartree–Fock_orbitals_[binding_eV,kinetic_eV,electrons]": [[9.9, 40.0, 2, "moved to the ionisation energy"], [12.2, 29.4, 2], [12.3, 22.5, 4], [12.4, 22.3, 2], [13.0, 26.8, 2], [13.1, 37.0, 2], [13.6, 24.7, 2], [14.3, 33.8, 2], [15.0, 27.6, 2], [16.6, 33.9, 2], [17.1, 26.1, 2], [17.4, 29.2, 2], [22.8, 40.7, 2], [26.2, 36.8, 2], [28.5, 15.6, 4], [32.2, 47.3, 2], [45.4, 56.7, 6], [73.1, 32.5, 2], [306.3, 436.0, 4], [422.9, 601.9, 2]], "BEB_cross_section_Å²": {"10 eV": 0.174, "12 eV": 0.486, "15 eV": 2.31, "20 eV": 6.26, "30 eV": 11.6, "50 eV": 16.0, "70 eV": 17.0, "100 eV": 16.5, "200 eV": 13.0, "500 eV": 7.62, "1000 eV": 4.61}, "its_peak": {"eV": 74, "Å²": 17.0}, "BEB_rate_coefficient_for_Maxwellian_electrons_m³_per_s": {"kT = 2 eV": {"value": 3.9e-16, "with_the_methods'_highest_and_lowest_ionisation_energies": [3.8e-16, 4.2e-16]}, "kT = 3 eV": {"value": 3.3e-15, "with_the_methods'_highest_and_lowest_ionisation_energies": [3.2e-15, 3.4e-15]}, "kT = 5 eV": {"value": 2.2e-14, "with_the_methods'_highest_and_lowest_ionisation_energies": [2.2e-14, 2.2e-14]}, "kT = 10 eV": {"value": 1.2e-13, "with_the_methods'_highest_and_lowest_ionisation_energies": [1.2e-13, 1.2e-13]}}, "on_G₀W₀'s_levels": {"G₀W₀_levels_[binding_eV,kinetic_eV,electrons,make-up]": [[9.2, 42.8, 2, "63% N 2p"], [11.4, 31.8, 2, "64% Cl 3p"], [11.5, 23.0, 4, "95% Cl 3p"], [11.7, 23.1, 2, "88% Cl 3p"], [12.1, 28.1, 2, "90% Cl 3p"], [12.1, 38.0, 2, "29% Cl 3p, 27% N 2p"], [12.6, 25.9, 2, "86% Cl 3p"], [13.6, 34.0, 2, "52% C 2p, 32% H 1s"], [14.3, 28.2, 2, "59% C 2p, 38% H 1s"], [15.6, 35.3, 2, "47% C 2p, 29% N 2p"], [15.9, 26.6, 2, "52% C 2p, 25% H 1s"], [16.2, 29.4, 2, "49% C 2p, 24% H 1s"], [20.4, 41.8, 2, "32% H 1s, 22% C 2s"], [23.3, 38.1, 2, "48% C 2s, 31% H 1s"], [23.8, 15.8, 4, "90% Cl 3s"], [27.6, 48.0, 2, "41% N 2s, 27% C 2s"], [39.5, 56.1, 6, "98% Sc 3p"], [62.6, 32.2, 2, "98% Sc 3s", "DFT's"], [280.4, 435.5, 4, "99% C 1s", "DFT's"], [392.1, 601.4, 2, "100% N 1s", "DFT's"]], "BEB_cross_section_Å²": {"10 eV": 0.106, "12 eV": 0.591, "15 eV": 3.09, "20 eV": 7.51, "30 eV": 13.5, "50 eV": 18.1, "70 eV": 19.0, "100 eV": 18.3, "200 eV": 14.3, "500 eV": 8.34, "1000 eV": 5.03}, "its_peak": {"eV": 72, "Å²": 19.0}, "BEB_rate_coefficient_for_Maxwellian_electrons_m³_per_s": {"kT = 2 eV": 4.7e-16, "kT = 3 eV": 4e-15, "kT = 5 eV": 2.6e-14, "kT = 10 eV": 1.4e-13}, "agreement": "Its first level, at 9.20 eV, is 4% above ωB97M-V's vertical ionisation energy. Its peak is 12% above that on Hartree–Fock's levels, and its rate at kT = 3 eV is 22% above theirs."}, "in_ωB97M-V": {"dipole_moment_D": 3.22, "mean_polarisability_Å³": 14.5}, "atoms_in_ωB97X-D3(BJ)_Å": "Sc 0.000 0.000 0.000; Cl 1.541 0.530 -1.640; Cl -0.366 1.122 1.989; C -1.021 -2.363 -1.530; N -1.098 -1.554 -0.323; C -2.093 -2.045 0.617; H -0.753 -3.401 -1.294; H -1.983 -2.377 -2.059; H -0.265 -1.965 -2.212; H -2.124 -1.414 1.509; H -3.095 -2.048 0.168; H -1.865 -3.071 0.934", "run_times": ["ωB97X-D3(BJ) relaxations of a neutral species, with its vibrations, and its single points in four functionals and with spin–orbit coupling, and its ions at that structure, its Hartree–Fock orbitals and its dipole in small fields, in PySCF (12 atoms): 1,034 s on 8 vCPUs (AMD EPYC).", "ωB97X-D3(BJ) single points of a neutral and its cation, with the neutral's Hartree–Fock orbitals and G0W0 levels, in PySCF (12 atoms): 92 s on 4 vCPUs (Intel Xeon)."]}